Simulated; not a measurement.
{"formula": "SrPt2InGe", "space_group": "P4/nmm", "property": "electric field gradients and quadrupole couplings", "method": {"name": "r²SCAN", "program": "dft", "known_error": "These runs use's own PAW data, which differ from the ground state's."}, "notes": ["The gradients are for atoms at rest. Vzz is the tensor's principal value of largest size. A coupling is the size of eQVzz/h, for the isotope's tabulated quadrupole moment Q (Stone, IAEA, INDC(NDS)-0833, 2021). A site's number counts its element's sites in the structure's order.", "Spin–orbit coupling is left out, which can move the gradients at and beside Pt and In. In our tests it moved some heavy elements' by next to nothing, and Bi's in Bi₂Se₃ by over half."], "caution": "Some of these results are doubtful; see the notes after them.", "values": {"sites": {"Sr": {"Vzz_1e21_V_per_m2": 2.53, "asymmetry": 0.0, "isotope": "87Sr", "quadrupole_coupling_size_MHz": 18.7, "highest_NQR_line_MHz": 3.11}, "Pt1": {"Vzz_1e21_V_per_m2": 13.4, "asymmetry": 0.0, "Vzz_axis": "along c"}, "Pt2": {"Vzz_1e21_V_per_m2": -10.9, "asymmetry": 0.0, "Vzz_axis": "along c (towards a neighbouring Ge)"}, "In": {"Vzz_1e21_V_per_m2": -5.06, "asymmetry": 0.0, "isotope": "115In", "quadrupole_coupling_size_MHz": 94.5, "highest_NQR_line_MHz": 15.8}, "Ge": {"Vzz_1e21_V_per_m2": -3.5, "asymmetry": 0.0, "isotope": "73Ge", "quadrupole_coupling_size_MHz": 16.6, "highest_NQR_line_MHz": 2.77}}}, "structure": {"origin_choice": 2, "cell": {"a": 4.461, "c": 10.667}, "sites": [["Sr", "2c", 0.25, 0.25, 0.2353], ["Pt", "2a", 0.75, 0.25, 0], ["Pt", "2c", 0.25, 0.25, 0.654], ["In", "2b", 0.75, 0.25, 0.5], ["Ge", "2c", 0.25, 0.25, 0.8852]], "relaxed_in": "r²SCAN", "starting_structure": "a calculated one from the Open Quantum Materials Database"}, "ground_state": {"method": "r²SCAN", "program": "dft", "energy_above_hull_meV_per_atom": 0, "magnetic_order": "none"}, "notes_on_the_results": {"notes": ["By Löwdin's projections in the DFT code, Pt1's d orbitals hold 9.04 electrons, and dxy + dx²−y² − (dxz + dyz)/2 − dz² is −0.07, with z along the axis of Vzz; Pt2's d orbitals hold 9.11 electrons, and dxy + dx²−y² − (dxz + dyz)/2 − dz² is +0.09, with z along the axis of Vzz. These counts move charge from anions to cations, so they compare only between sites with like neighbours, and to about 0.03 electron. A positive imbalance makes Vzz more positive, but uneven p orbitals, which aren't counted, often outweigh it.", "The gradient at Pt1 and Pt2 is what is left of large parts that cancel.", "At Sr, In and Ge, a coarser mesh of k-points may change the gradient by up to a quarter, or by 0.04 × 10²¹ V/m² where it is small.", "We haven't compared a gradient at Pt1 and Pt2 with measurement, so the known error doesn't cover it."]}, "run_times": {"this_property": ["r²SCAN single point with electric field gradients (10 atoms, 1,960 k-points): 2.5 min on 4 vCPUs (Intel Xeon).", "r²SCAN single point with electric field gradients on a coarser k-mesh as a check (10 atoms, 864 k-points): 25 s on 4 vCPUs (Intel Xeon).", "r²SCAN single point (10 atoms, 432 k-points): 26 s on 4 vCPUs (AMD EPYC).", "Together these used 14 vCPU-minutes."]}}